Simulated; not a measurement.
{"formula": "V3CrFe2", "space_group": "Cmmm", "property": "magnetic moments under pressure", "method": {"name": "r²SCAN, from cells of slightly less and more volume with the shape and atoms relaxed, at 0 K", "program": "dft", "known_error": "In our tests of r²SCAN on three strongly magnetic metals, the net moment's fall with pressure was within 12% of the measured one in two of them, but three times too small in YFe₂, and in 29 crystals whose d ln m/d ln V was 1 or more, another meta-GGA found no magnetic order in half, and typically differed by a factor of two in the rest."}, "notes": ["r²SCAN can give V, Cr or Mn moments that are too large, or that the real metal lacks, and may then make it far too soft. In one test, on ten metals in which a third or more of the atoms were of those elements and had at least 1 μB, three bulk moduli were 24 to 43% below the measured ones, and the rest within 18%.", "The remaining notes are on the crystal's structure and ground state.", "r²SCAN puts the magnetic metals Cr, Fe and Co too low in energy beside many of their compounds, so one that has been made can seem unstable, most of all where that element is among its competing phases.", "r²SCAN can give a metal moments that are too large, or that the real one lacks, and can choose the wrong order.", "r²SCAN's large moments on V made several metals' volumes over 5% too large in our tests."], "values": {"log_moment_slope_with_log_volume": 2.95, "hydrostatic_bulk_modulus_GPa": 104}, "structure": {"cell": {"a": 4.173, "b": 12.503, "c": 5.872}, "sites": [["V", "4k", 0, 0, 0.2513], ["V", "8n", 0, 0.3338, 0.2509], ["Cr", "4i", 0, 0.1662, 0], ["Fe", "2b", 0.5, 0, 0], ["Fe", "2c", 0.5, 0, 0.5], ["Fe", "4j", 0, 0.1661, 0.5]], "relaxed_in": "r²SCAN", "starting_structure": "a calculated one from the Alexandria database"}, "ground_state": {"method": "r²SCAN", "program": "dft", "energy_above_hull_meV_per_atom": 11, "magnetic_order": "ferrimagnetic"}, "notes_on_the_results": {"notes": ["With 2% less and more volume (steps of 0.02 in ln V), and the shape and atoms relaxed, in the same magnetic order, the pressure changes by +2.10 and −2.05 GPa, which is a bulk modulus of 104 GPa. Each 1% of volume changes a by 0.32%, b by 0.31% and c by 0.36%.", "The integral of the spin density's size, which is 2.06 μB per atom, changes by −6.28% when squeezed and by +5.54% when stretched, so d ln m/d ln V is 2.95. The net moment changes by +0.075 and −0.054 μB per formula unit."]}, "run_times": {"this_property": ["r²SCAN relaxation in a fixed cell, 8 runs (12 atoms, 560 k-points, spin-polarised): from 18 s (1 step) to 1.8 min (3 steps) on 16 vCPUs, summing to 6.8 min."]}}